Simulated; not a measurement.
{"material": "amorphous Nb₀.₉B₀.₁O₂.₄ on 4H-SiC", "family": "amorphous insulators on GaN and silicon carbide", "design": {"channel": "4H-SiC", "host": "Nb", "guest": "B", "share": 0.1, "nitrogen": 0}, "what": "one periodic stack of amorphous Nb₀.₉B₀.₁O₂.₄ and 4H-SiC(0001), with two interfaces", "formula": "Nb25B3C120H24O79Si120", "method": "Quenched from the melt with the learned potential PET-MAD, and partly relaxed in r²SCAN with the channel's inner planes held. The barriers use this stack's line-up, HSE06 edges for the channel, and dielectric-dependent PBE0 edges for the vibrating glass. The channel is two mirrored halves, whose backs are capped with hydrogen and face each other across a gap.", "check_against_measurements": {"summary": "Barriers for holes were compared with 18 photoemission values from three groups, mostly of simple oxides on GaN. A change of insulator within one group's values was 0.63 eV off, against 1.03 eV for predicting no change, but among the metal oxides alone it was hardly better than predicting no change. Barriers for electrons failed the same check (1.6 eV off, no better than no change), and oxynitrides, the interface's own dipole and the other properties are unchecked.", "properties": {"barrier for holes": {"bar": "missed, with an error in a change of 0.63 eV, where 0.5 was allowed and predicting no change gives 1.03", "least_change_taken_as_resolved": "0.65 eV"}}, "failed": {"barrier for electrons": "an error in a change of 1.63 eV, against a bar of 0.50 and 1.60 for predicting no change"}}, "known_limit": "Against 12 measured cases on GaN and SiC, ten of this method's conduction edges were within about 0.8 eV, as often high as low. MgO's was about 3 eV too low, and that of an oxide of Al and Ti 1.5 eV too high. So a change in the barrier for electrons between insulators was no better than predicting none.", "caveats": ["By our own rule, a cell is partly crystallised if its cations' strongest Bragg peak is over half a perfect crystal's. Glassy ones have 0.15 to 0.4 of it, and some lie between.", "The hybrid's gaps of these glasses can miss those of real films by about 2 eV either way. Silica's is 9.9 eV against a measured 8.9 (Afanas'ev and Stesmans, 2000), and MgO's barriers on GaN are 2.3 eV for holes and 0.1 for electrons, against a measured 1.2 and 2.8 (Supardan and colleagues, 2019)."], "quench_ps": 13.8, "partly_crystallised": false, "strongest_bragg_peak_of_the_cations": 0.294, "barriers_ev": {"electrons": -0.479, "holes": 2.672}, "r2scan_gap_at_one_k_point_ev": 1.407, "largest_force_left_ev_angstrom": 0.135, "structure_from_learned_potential": {"lattice_angstrom": [[9.228, 5.328, 0.0], [-9.228, 5.328, 0.0], [0.0, 0.0, 51.22]], "sites_fractional": [["Si", 0.9984, 0.5007, 0.5332], ["Si", 0.1658, 0.837, 0.5336], ["Si", 0.0003, 0.0058, 0.535], ["Si", 0.1686, 0.3327, 0.5348], ["Si", 0.3242, 0.6633, 0.5364], ["Si", 0.3323, 0.1678, 0.535], ["Si", 0.5016, 0.5051, 0.5359], ["Si", 0.6676, 0.8388, 0.5349], ["Si", 0.4936, 0.0011, 0.5361], ["Si", 0.6718, 0.3344, 0.5375], ["Si", 0.8285, 0.67, 0.5364], ["Si", 0.8337, 0.1691, 0.5332], ["C", 0.1647, 0.6686, 0.522], ["C", 0.3325, 0.0034, 0.5218], ["C", 0.1674, 0.1677, 0.522], ["C", 0.333, 0.5016, 0.5234], ["C", 0.4954, 0.8329, 0.5245], ["C", 0.503, 0.3361, 0.5247], ["C", 0.6649, 0.6707, 0.5226], ["C", 0.8334, 0.0023, 0.5219], ["C", 0.6639, 0.1665, 0.5232], ["C", 0.831, 0.5028, 0.5233], ["C", 0.9966, 0.8357, 0.5235], ["C", 0.0021, 0.3344, 0.522], ["Si", 0.1667, 0.667, 0.4857], ["Si", 0.3335, 0.0009, 0.4857], ["Si", 0.1667, 0.1666, 0.4857], ["Si", 0.3335, 0.5005, 0.4863], ["Si", 0.4988, 0.8329, 0.4867], ["Si", 0.5011, 0.3339, 0.4868], ["Si", 0.6663, 0.6673, 0.4861], ["Si", 0.8334, 0.0, 0.4856], ["Si", 0.6655, 0.1667, 0.4862], ["Si", 0.8321, 0.5005, 0.4863], ["Si", 0.9989, 0.8335, 0.4863], ["Si", 0.0007, 0.3333, 0.4855], ["C", 0.1667, 0.5, 0.4737], ["C", 0.3333, 0.8333, 0.4737], ["C", 0.1667, 1.0, 0.4737], ["C", 0.3333, 0.3333, 0.4737], ["C", 0.5, 0.6667, 0.4737], ["C", 0.5, 0.1667, 0.4737], ["C", 0.6667, 0.5, 0.4737], ["C", 0.8333, 0.8333, 0.4737], ["C", 0.6667, 1.0, 0.4737], ["C", 0.8333, 0.3333, 0.4737], ["C", 0.0, 0.6667, 0.4737], ["C", 0.0, 0.1667, 0.4737], ["Si", 0.1667, 0.5, 0.4367], ["Si", 0.3333, 0.8333, 0.4367], ["Si", 0.1667, 1.0, 0.4367], ["Si", 0.3333, 0.3333, 0.4367], ["Si", 0.5, 0.6667, 0.4367], ["Si", 0.5, 0.1667, 0.4367], ["Si", 0.6667, 0.5, 0.4367], ["Si", 0.8333, 0.8333, 0.4367], ["Si", 0.6667, 1.0, 0.4367], ["Si", 0.8333, 0.3333, 0.4367], ["Si", 0.0, 0.6667, 0.4367], ["Si", 0.0, 0.1667, 0.4367], ["C", 0.1667, 0.6667, 0.4244], ["C", 0.3333, 0.0, 0.4244], ["C", 0.1667, 0.1667, 0.4244], ["C", 0.3333, 0.5, 0.4244], ["C", 0.5, 0.8333, 0.4244], ["C", 0.5, 0.3333, 0.4244], ["C", 0.6667, 0.6667, 0.4244], ["C", 0.8333, 0.0, 0.4244], ["C", 0.6667, 0.1667, 0.4244], ["C", 0.8333, 0.5, 0.4244], ["C", 0.0, 0.8333, 0.4244], ["C", 0.0, 0.3333, 0.4244], ["Si", 0.1667, 0.6667, 0.3875], ["Si", 0.3333, 0.0, 0.3875], ["Si", 0.1667, 0.1667, 0.3875], ["Si", 0.3333, 0.5, 0.3875], ["Si", 0.5, 0.8333, 0.3875], ["Si", 0.5, 0.3333, 0.3875], ["Si", 0.6667, 0.6667, 0.3875], ["Si", 0.8333, 0.0, 0.3875], ["Si", 0.6667, 0.1667, 0.3875], ["Si", 0.8333, 0.5, 0.3875], ["Si", 0.0, 0.8333, 0.3875], ["Si", 0.0, 0.3333, 0.3875], ["C", 1.0, 0.5, 0.3754], ["C", 0.1667, 0.8333, 0.3754], ["C", 0.0, 0.0, 0.3754], ["C", 0.1667, 0.3333, 0.3754], ["C", 0.3333, 0.6667, 0.3754], ["C", 0.3333, 0.1667, 0.3754], ["C", 0.5, 0.5, 0.3754], ["C", 0.6667, 0.8333, 0.3754], ["C", 0.5, 1.0, 0.3754], ["C", 0.6667, 0.3333, 0.3754], ["C", 0.8333, 0.6667, 0.3754], ["C", 0.8333, 0.1667, 0.3754], ["Si", 1.0, 0.5, 0.3384], ["Si", 0.1667, 0.8333, 0.3384], ["Si", 0.0, 0.0, 0.3384], ["Si", 0.1667, 0.3333, 0.3384], ["Si", 0.3333, 0.6667, 0.3384], ["Si", 0.3333, 0.1667, 0.3384], ["Si", 0.5, 0.5, 0.3384], ["Si", 0.6667, 0.8333, 0.3384], ["Si", 0.5, 1.0, 0.3384], ["Si", 0.6667, 0.3333, 0.3384], ["Si", 0.8333, 0.6667, 0.3384], ["Si", 0.8333, 0.1667, 0.3384], ["C", 0.1667, 0.6667, 0.3261], ["C", 0.3333, 0.0, 0.3261], ["C", 0.1667, 0.1667, 0.3261], ["C", 0.3333, 0.5, 0.3261], ["C", 0.5, 0.8333, 0.3261], ["C", 0.5, 0.3333, 0.3261], ["C", 0.6667, 0.6667, 0.3261], ["C", 0.8333, 0.0, 0.3261], ["C", 0.6667, 0.1667, 0.3261], ["C", 0.8333, 0.5, 0.3261], ["C", 0.0, 0.8333, 0.3261], ["C", 0.0, 0.3333, 0.3261], ["H", 0.1667, 0.6667, 0.3052], ["H", 0.3333, 0.0, 0.3052], ["H", 0.1667, 0.1667, 0.3052], ["H", 0.3333, 0.5, 0.3052], ["H", 0.5, 0.8333, 0.3052], ["H", 0.5, 0.3333, 0.3052], ["H", 0.6667, 0.6667, 0.3052], ["H", 0.8333, 0.0, 0.3052], ["H", 0.6667, 0.1667, 0.3052], ["H", 0.8333, 0.5, 0.3052], ["H", 0.0, 0.8333, 0.3052], ["H", 0.0, 0.3333, 0.3052], ["Si", 0.0023, 0.5004, 0.9999], ["Si", 0.1725, 0.8332, 0.9989], ["Si", 0.0016, 0.0033, 0.9995], ["Si", 0.1647, 0.334, 0.9999], ["Si", 0.3328, 0.6726, 0.0003], ["Si", 0.3313, 0.1697, 0.9993], ["Si", 0.498, 0.5028, 0.0016], ["Si", 0.6651, 0.8334, 0.9996], ["Si", 0.5067, 0.0093, 0.9994], ["Si", 0.6688, 0.3361, 0.0009], ["Si", 0.8293, 0.6674, 0.9985], ["Si", 0.833, 0.1709, 0.9998], ["C", 0.1665, 0.6681, 0.0128], ["C", 0.335, 0.0034, 0.0112], ["C", 0.1661, 0.1685, 0.0126], ["C", 0.3311, 0.5032, 0.0119], ["C", 0.5014, 0.838, 0.0119], ["C", 0.4992, 0.3352, 0.0119], ["C", 0.6666, 0.6684, 0.0128], ["C", 0.8331, 0.0012, 0.0111], ["C", 0.669, 0.1709, 0.0134], ["C", 0.8356, 0.505, 0.0115], ["C", 0.0015, 0.8336, 0.0098], ["C", 0.0001, 0.3341, 0.0127], ["Si", 0.1666, 0.6669, 0.0493], ["Si", 0.3336, 0.0006, 0.0486], ["Si", 0.1663, 0.1668, 0.0491], ["Si", 0.3325, 0.5006, 0.0491], ["Si", 0.5004, 0.8344, 0.0489], ["Si", 0.4996, 0.3332, 0.0491], ["Si", 0.667, 0.6671, 0.0493], ["Si", 0.8333, 0.0003, 0.0486], ["Si", 0.6671, 0.1672, 0.0495], ["Si", 0.834, 0.5013, 0.0488], ["Si", 0.0003, 0.833, 0.0483], ["Si", 0.9999, 0.3333, 0.0492], ["C", 0.1667, 0.5, 0.0613], ["C", 0.3333, 0.8333, 0.0613], ["C", 0.1667, 1.0, 0.0613], ["C", 0.3333, 0.3333, 0.0613], ["C", 0.5, 0.6667, 0.0613], ["C", 0.5, 0.1667, 0.0613], ["C", 0.6667, 0.5, 0.0613], ["C", 0.8333, 0.8333, 0.0613], ["C", 0.6667, 1.0, 0.0613], ["C", 0.8333, 0.3333, 0.0613], ["C", 0.0, 0.6667, 0.0613], ["C", 0.0, 0.1667, 0.0613], ["Si", 0.1667, 0.5, 0.0983], ["Si", 0.3333, 0.8333, 0.0983], ["Si", 0.1667, 1.0, 0.0983], ["Si", 0.3333, 0.3333, 0.0983], ["Si", 0.5, 0.6667, 0.0983], ["Si", 0.5, 0.1667, 0.0983], ["Si", 0.6667, 0.5, 0.0983], ["Si", 0.8333, 0.8333, 0.0983], ["Si", 0.6667, 1.0, 0.0983], ["Si", 0.8333, 0.3333, 0.0983], ["Si", 0.0, 0.6667, 0.0983], ["Si", 0.0, 0.1667, 0.0983], ["C", 0.1667, 0.6667, 0.1106], ["C", 0.3333, 0.0, 0.1106], ["C", 0.1667, 0.1667, 0.1106], ["C", 0.3333, 0.5, 0.1106], ["C", 0.5, 0.8333, 0.1106], ["C", 0.5, 0.3333, 0.1106], ["C", 0.6667, 0.6667, 0.1106], ["C", 0.8333, 0.0, 0.1106], ["C", 0.6667, 0.1667, 0.1106], ["C", 0.8333, 0.5, 0.1106], ["C", 0.0, 0.8333, 0.1106], ["C", 0.0, 0.3333, 0.1106], ["Si", 0.1667, 0.6667, 0.1475], ["Si", 0.3333, 0.0, 0.1475], ["Si", 0.1667, 0.1667, 0.1475], ["Si", 0.3333, 0.5, 0.1475], ["Si", 0.5, 0.8333, 0.1475], ["Si", 0.5, 0.3333, 0.1475], ["Si", 0.6667, 0.6667, 0.1475], ["Si", 0.8333, 0.0, 0.1475], ["Si", 0.6667, 0.1667, 0.1475], ["Si", 0.8333, 0.5, 0.1475], ["Si", 0.0, 0.8333, 0.1475], ["Si", 0.0, 0.3333, 0.1475], ["C", 1.0, 0.5, 0.1597], ["C", 0.1667, 0.8333, 0.1597], ["C", 0.0, 0.0, 0.1597], ["C", 0.1667, 0.3333, 0.1597], ["C", 0.3333, 0.6667, 0.1597], ["C", 0.3333, 0.1667, 0.1597], ["C", 0.5, 0.5, 0.1597], ["C", 0.6667, 0.8333, 0.1597], ["C", 0.5, 1.0, 0.1597], ["C", 0.6667, 0.3333, 0.1597], ["C", 0.8333, 0.6667, 0.1597], ["C", 0.8333, 0.1667, 0.1597], ["Si", 1.0, 0.5, 0.1966], ["Si", 0.1667, 0.8333, 0.1966], ["Si", 0.0, 0.0, 0.1966], ["Si", 0.1667, 0.3333, 0.1966], ["Si", 0.3333, 0.6667, 0.1966], ["Si", 0.3333, 0.1667, 0.1966], ["Si", 0.5, 0.5, 0.1966], ["Si", 0.6667, 0.8333, 0.1966], ["Si", 0.5, 1.0, 0.1966], ["Si", 0.6667, 0.3333, 0.1966], ["Si", 0.8333, 0.6667, 0.1966], ["Si", 0.8333, 0.1667, 0.1966], ["C", 0.1667, 0.6667, 0.2089], ["C", 0.3333, 0.0, 0.2089], ["C", 0.1667, 0.1667, 0.2089], ["C", 0.3333, 0.5, 0.2089], ["C", 0.5, 0.8333, 0.2089], ["C", 0.5, 0.3333, 0.2089], ["C", 0.6667, 0.6667, 0.2089], ["C", 0.8333, 0.0, 0.2089], ["C", 0.6667, 0.1667, 0.2089], ["C", 0.8333, 0.5, 0.2089], ["C", 0.0, 0.8333, 0.2089], ["C", 0.0, 0.3333, 0.2089], ["H", 0.1667, 0.6667, 0.2298], ["H", 0.3333, 0.0, 0.2298], ["H", 0.1667, 0.1667, 0.2298], ["H", 0.3333, 0.5, 0.2298], ["H", 0.5, 0.8333, 0.2298], ["H", 0.5, 0.3333, 0.2298], ["H", 0.6667, 0.6667, 0.2298], ["H", 0.8333, 0.0, 0.2298], ["H", 0.6667, 0.1667, 0.2298], ["H", 0.8333, 0.5, 0.2298], ["H", 0.0, 0.8333, 0.2298], ["H", 0.0, 0.3333, 0.2298], ["O", 0.7552, 0.1105, 0.6099], ["O", 0.1995, 0.8251, 0.9669], ["O", 0.8285, 0.1844, 0.9681], ["O", 0.8448, 0.3161, 0.9255], ["Nb", 0.134, 0.565, 0.5949], ["B", 0.7176, 0.9123, 0.6761], ["O", 0.0142, 0.0153, 0.9672], ["Nb", 0.9683, 0.9256, 0.638], ["Nb", 0.1936, 0.6542, 0.6929], ["O", 0.5388, 0.2434, 0.7601], ["O", 0.7601, 0.3224, 0.7992], ["Nb", 0.2496, 0.4157, 0.6505], ["O", 0.6058, 0.8784, 0.6568], ["O", 0.5632, 0.6319, 0.7503], ["O", 0.1741, 0.1992, 0.8679], ["O", 0.0033, 0.0321, 0.567], ["O", 0.4214, 0.5705, 0.6565], ["O", 0.0292, 0.5858, 0.7157], ["O", 0.3365, 0.3293, 0.7459], ["O", 0.6958, 0.3283, 0.5693], ["Nb", 0.8434, 0.5374, 0.6415], ["O", 0.4951, 0.5147, 0.9692], ["O", 0.4782, 0.9056, 0.874], ["O", 0.5171, 0.6986, 0.6094], ["O", 0.3565, 0.7043, 0.7173], ["O", 0.4759, 0.0969, 0.8206], ["O", 0.7474, 0.3349, 0.6303], ["O", 0.157, 0.5157, 0.92], ["O", 0.7314, 0.5289, 0.6723], ["O", 0.0117, 0.094, 0.6139], ["O", 0.1848, 0.4758, 0.6861], ["B", 0.285, 0.7775, 0.9555], ["O", 0.2194, 0.0329, 0.6095], ["O", 0.6811, 0.5504, 0.6186], ["B", 0.501, 0.3362, 0.922], ["O", 0.9961, 0.4869, 0.5644], ["O", 0.0164, 0.4957, 0.9685], ["O", 0.2377, 0.5512, 0.6246], ["O", 0.1216, 0.9828, 0.6633], ["O", 0.011, 0.2823, 0.6561], ["Nb", 0.8236, 0.3194, 0.5971], ["O", 0.1834, 0.3199, 0.5667], ["O", 0.5919, 0.4832, 0.9244], ["O", 0.806, 0.6733, 0.5678], ["O", 0.6343, 0.0265, 0.9206], ["O", 0.3145, 0.1763, 0.9676], ["O", 0.6974, 0.4872, 0.7294], ["O", 0.549, 0.2406, 0.9245], ["O", 0.3553, 0.2834, 0.9156], ["O", 0.335, 0.8182, 0.93], ["O", 0.175, 0.8488, 0.5649], ["O", 0.6563, 0.8102, 0.9677], ["Nb", 0.4451, 0.7699, 0.6368], ["O", 0.9262, 0.7592, 0.7046], ["O", 0.3202, 0.1627, 0.5672], ["Nb", 0.5109, 0.6696, 0.7174], ["O", 0.7986, 0.8498, 0.6098], ["O", 0.0118, 0.3511, 0.6025], ["Nb", 0.1558, 0.1471, 0.9436], ["O", 0.5623, 0.4391, 0.79], ["Nb", 0.6522, 0.6513, 0.5938], ["Nb", 0.3092, 0.936, 0.5939], ["O", 0.5128, 0.5219, 0.5677], ["Nb", 0.5806, 0.2654, 0.7957], ["O", 0.281, 0.3206, 0.6195], ["Nb", 0.1037, 0.9222, 0.698], ["Nb", 0.4266, 0.0329, 0.8556], ["O", 0.1865, 0.7507, 0.6082], ["O", 0.6618, 0.8069, 0.6974], ["Nb", 0.8307, 0.02, 0.5908], ["O", 0.231, 0.8614, 0.702], ["O", 0.432, 0.4821, 0.7066], ["Nb", 0.8381, 0.5379, 0.7027], ["O", 0.9922, 0.5789, 0.6659], ["O", 0.6748, 0.3339, 0.9693], ["O", 0.5287, 0.0327, 0.968], ["O", 0.688, 0.8599, 0.567], ["O", 0.4444, 0.9237, 0.6181], ["O", 0.0558, 0.2171, 0.9252], ["O", 0.7744, 0.0585, 0.6865], ["Nb", 0.918, 0.25, 0.6871], ["O", 0.816, 0.3454, 0.6955], ["Nb", 0.0361, 0.3808, 0.9401], ["Nb", 0.534, 0.4305, 0.7534], ["O", 0.5732, 0.7332, 0.9178], ["Nb", 0.1944, 0.1919, 0.5922], ["Nb", 0.2575, 0.1324, 0.8869], ["O", 0.2562, 0.2761, 0.6758], ["Nb", 0.6758, 0.198, 0.9449], ["O", 0.2984, 0.7456, 0.6623], ["O", 0.1588, 0.3259, 0.9678], ["O", 0.4674, 0.1949, 0.8735], ["O", 0.8358, 0.1682, 0.565], ["O", 0.8392, 0.9096, 0.6627], ["O", 0.7994, 0.6639, 0.966], ["Nb", 0.4967, 0.8537, 0.9101], ["O", 0.2879, 0.6419, 0.568], ["O", 0.9377, 0.5336, 0.6071], ["O", 0.1739, 0.0952, 0.7177], ["O", 0.0416, 0.2556, 0.7158], ["Nb", 0.2331, 0.2944, 0.7113], ["O", 0.1403, 0.0196, 0.916], ["O", 0.4681, 0.9999, 0.5676], ["Nb", 0.6352, 0.6453, 0.9468], ["O", 0.2366, 0.9634, 0.8631], ["O", 0.3304, 0.6934, 0.9682], ["O", 0.9454, 0.7484, 0.6329]]}, "structure_after_r2scan": {"lattice_angstrom": [[9.228, 5.328, 0.0], [-9.228, 5.328, 0.0], [0.0, 0.0, 51.22]], "sites_fractional": [["Si", 0.9987, 0.4965, 0.5335], ["Si", 0.1654, 0.8327, 0.5338], ["Si", 0.001, 0.0026, 0.5342], ["Si", 0.1686, 0.3297, 0.5345], ["Si", 0.3244, 0.6593, 0.5365], ["Si", 0.3328, 0.1648, 0.5347], ["Si", 0.5017, 0.5018, 0.5354], ["Si", 0.6684, 0.8346, 0.5348], ["Si", 0.4927, 0.9963, 0.5366], ["Si", 0.6716, 0.3306, 0.5369], ["Si", 0.8301, 0.6655, 0.5355], ["Si", 0.833, 0.1647, 0.5334], ["C", 0.1647, 0.6651, 0.5223], ["C", 0.3324, 0.9997, 0.5222], ["C", 0.168, 0.1654, 0.5219], ["C", 0.3331, 0.4987, 0.5234], ["C", 0.496, 0.8296, 0.525], ["C", 0.503, 0.333, 0.5246], ["C", 0.6659, 0.6673, 0.5224], ["C", 0.8334, 0.9992, 0.5219], ["C", 0.6631, 0.1621, 0.5235], ["C", 0.8321, 0.499, 0.5232], ["C", 0.9976, 0.8327, 0.5233], ["C", 0.0014, 0.3306, 0.5222], ["Si", 0.1666, 0.6664, 0.4857], ["Si", 0.3336, 0.0003, 0.4858], ["Si", 0.1669, 0.1664, 0.4855], ["Si", 0.3334, 0.5001, 0.4862], ["Si", 0.4988, 0.8323, 0.4867], ["Si", 0.5011, 0.3333, 0.4866], ["Si", 0.6665, 0.6668, 0.4859], ["Si", 0.8333, 0.9996, 0.4855], ["Si", 0.6652, 0.1656, 0.4863], ["Si", 0.8325, 0.4998, 0.4861], ["Si", 0.9992, 0.8331, 0.486], ["Si", 0.0006, 0.3326, 0.4856], ["C", 0.1667, 0.5, 0.4737], ["C", 0.3333, 0.8333, 0.4737], ["C", 0.1667, 1.0, 0.4737], ["C", 0.3333, 0.3333, 0.4737], ["C", 0.5, 0.6667, 0.4737], ["C", 0.5, 0.1667, 0.4737], ["C", 0.6667, 0.5, 0.4737], ["C", 0.8333, 0.8333, 0.4737], ["C", 0.6667, 1.0, 0.4737], ["C", 0.8333, 0.3333, 0.4737], ["C", 0.0, 0.6667, 0.4737], ["C", 0.0, 0.1667, 0.4737], ["Si", 0.1667, 0.5, 0.4367], ["Si", 0.3333, 0.8333, 0.4367], ["Si", 0.1667, 1.0, 0.4367], ["Si", 0.3333, 0.3333, 0.4367], ["Si", 0.5, 0.6667, 0.4367], ["Si", 0.5, 0.1667, 0.4367], ["Si", 0.6667, 0.5, 0.4367], ["Si", 0.8333, 0.8333, 0.4367], ["Si", 0.6667, 1.0, 0.4367], ["Si", 0.8333, 0.3333, 0.4367], ["Si", 0.0, 0.6667, 0.4367], ["Si", 0.0, 0.1667, 0.4367], ["C", 0.1667, 0.6667, 0.4244], ["C", 0.3333, 0.0, 0.4244], ["C", 0.1667, 0.1667, 0.4244], ["C", 0.3333, 0.5, 0.4244], ["C", 0.5, 0.8333, 0.4244], ["C", 0.5, 0.3333, 0.4244], ["C", 0.6667, 0.6667, 0.4244], ["C", 0.8333, 0.0, 0.4244], ["C", 0.6667, 0.1667, 0.4244], ["C", 0.8333, 0.5, 0.4244], ["C", 0.0, 0.8333, 0.4244], ["C", 0.0, 0.3333, 0.4244], ["Si", 0.1667, 0.6667, 0.3875], ["Si", 0.3333, 0.0, 0.3875], ["Si", 0.1667, 0.1667, 0.3875], ["Si", 0.3333, 0.5, 0.3875], ["Si", 0.5, 0.8333, 0.3875], ["Si", 0.5, 0.3333, 0.3875], ["Si", 0.6667, 0.6667, 0.3875], ["Si", 0.8333, 0.0, 0.3875], ["Si", 0.6667, 0.1667, 0.3875], ["Si", 0.8333, 0.5, 0.3875], ["Si", 0.0, 0.8333, 0.3875], ["Si", 0.0, 0.3333, 0.3875], ["C", 1.0, 0.5, 0.3754], ["C", 0.1667, 0.8333, 0.3754], ["C", 0.0, 0.0, 0.3754], ["C", 0.1667, 0.3333, 0.3754], ["C", 0.3333, 0.6667, 0.3754], ["C", 0.3333, 0.1667, 0.3754], ["C", 0.5, 0.5, 0.3754], ["C", 0.6667, 0.8333, 0.3754], ["C", 0.5, 1.0, 0.3754], ["C", 0.6667, 0.3333, 0.3754], ["C", 0.8333, 0.6667, 0.3754], ["C", 0.8333, 0.1667, 0.3754], ["Si", 1.0, 0.5, 0.3384], ["Si", 0.1667, 0.8333, 0.3384], ["Si", 0.0, 0.0, 0.3384], ["Si", 0.1667, 0.3333, 0.3384], ["Si", 0.3333, 0.6667, 0.3384], ["Si", 0.3333, 0.1667, 0.3384], ["Si", 0.5, 0.5, 0.3384], ["Si", 0.6667, 0.8333, 0.3384], ["Si", 0.5, 1.0, 0.3384], ["Si", 0.6667, 0.3333, 0.3384], ["Si", 0.8333, 0.6667, 0.3384], ["Si", 0.8333, 0.1667, 0.3384], ["C", 0.1667, 0.6667, 0.3261], ["C", 0.3333, 0.0, 0.3261], ["C", 0.1667, 0.1667, 0.3261], ["C", 0.3333, 0.5, 0.3261], ["C", 0.5, 0.8333, 0.3261], ["C", 0.5, 0.3333, 0.3261], ["C", 0.6667, 0.6667, 0.3261], ["C", 0.8333, 0.0, 0.3261], ["C", 0.6667, 0.1667, 0.3261], ["C", 0.8333, 0.5, 0.3261], ["C", 0.0, 0.8333, 0.3261], ["C", 0.0, 0.3333, 0.3261], ["H", 0.1667, 0.6667, 0.3052], ["H", 0.3333, 0.0, 0.3052], ["H", 0.1667, 0.1667, 0.3052], ["H", 0.3333, 0.5, 0.3052], ["H", 0.5, 0.8333, 0.3052], ["H", 0.5, 0.3333, 0.3052], ["H", 0.6667, 0.6667, 0.3052], ["H", 0.8333, 0.0, 0.3052], ["H", 0.6667, 0.1667, 0.3052], ["H", 0.8333, 0.5, 0.3052], ["H", 0.0, 0.8333, 0.3052], ["H", 0.0, 0.3333, 0.3052], ["Si", 0.0024, 0.499, 0.0001], ["Si", 0.1722, 0.8321, 0.9992], ["Si", 0.0016, 0.0019, 0.9997], ["Si", 0.1647, 0.3327, 0.0001], ["Si", 0.3327, 0.6714, 0.0005], ["Si", 0.3313, 0.1688, 0.9994], ["Si", 0.498, 0.5015, 0.0017], ["Si", 0.6649, 0.8312, 0.9996], ["Si", 0.5064, 0.0073, 0.9997], ["Si", 0.6686, 0.3345, 0.001], ["Si", 0.8297, 0.6657, 0.999], ["Si", 0.833, 0.1693, 0.0001], ["C", 0.1661, 0.6668, 0.013], ["C", 0.3349, 0.0025, 0.0113], ["C", 0.1661, 0.1674, 0.0127], ["C", 0.3313, 0.5022, 0.0119], ["C", 0.5016, 0.8365, 0.0119], ["C", 0.4995, 0.3342, 0.0119], ["C", 0.6665, 0.6669, 0.0129], ["C", 0.833, 0.9997, 0.0111], ["C", 0.6688, 0.1695, 0.0135], ["C", 0.8356, 0.5031, 0.0116], ["C", 0.0016, 0.8327, 0.01], ["C", 0.0001, 0.3328, 0.0128], ["Si", 0.1664, 0.6666, 0.0493], ["Si", 0.3336, 0.0004, 0.0486], ["Si", 0.1663, 0.1666, 0.0492], ["Si", 0.3324, 0.5004, 0.0491], ["Si", 0.5005, 0.8341, 0.0489], ["Si", 0.4996, 0.333, 0.0491], ["Si", 0.6669, 0.6667, 0.0494], ["Si", 0.8331, 1.0, 0.0486], ["Si", 0.667, 0.1669, 0.0495], ["Si", 0.834, 0.5008, 0.0488], ["Si", 0.0004, 0.8328, 0.0483], ["Si", 0.9999, 0.333, 0.0492], ["C", 0.1667, 0.5, 0.0613], ["C", 0.3333, 0.8333, 0.0613], ["C", 0.1667, 1.0, 0.0613], ["C", 0.3333, 0.3333, 0.0613], ["C", 0.5, 0.6667, 0.0613], ["C", 0.5, 0.1667, 0.0613], ["C", 0.6667, 0.5, 0.0613], ["C", 0.8333, 0.8333, 0.0613], ["C", 0.6667, 1.0, 0.0613], ["C", 0.8333, 0.3333, 0.0613], ["C", 0.0, 0.6667, 0.0613], ["C", 0.0, 0.1667, 0.0613], ["Si", 0.1667, 0.5, 0.0983], ["Si", 0.3333, 0.8333, 0.0983], ["Si", 0.1667, 1.0, 0.0983], ["Si", 0.3333, 0.3333, 0.0983], ["Si", 0.5, 0.6667, 0.0983], ["Si", 0.5, 0.1667, 0.0983], ["Si", 0.6667, 0.5, 0.0983], ["Si", 0.8333, 0.8333, 0.0983], ["Si", 0.6667, 1.0, 0.0983], ["Si", 0.8333, 0.3333, 0.0983], ["Si", 0.0, 0.6667, 0.0983], ["Si", 0.0, 0.1667, 0.0983], ["C", 0.1667, 0.6667, 0.1106], ["C", 0.3333, 0.0, 0.1106], ["C", 0.1667, 0.1667, 0.1106], ["C", 0.3333, 0.5, 0.1106], ["C", 0.5, 0.8333, 0.1106], ["C", 0.5, 0.3333, 0.1106], ["C", 0.6667, 0.6667, 0.1106], ["C", 0.8333, 0.0, 0.1106], ["C", 0.6667, 0.1667, 0.1106], ["C", 0.8333, 0.5, 0.1106], ["C", 0.0, 0.8333, 0.1106], ["C", 0.0, 0.3333, 0.1106], ["Si", 0.1667, 0.6667, 0.1475], ["Si", 0.3333, 0.0, 0.1475], ["Si", 0.1667, 0.1667, 0.1475], ["Si", 0.3333, 0.5, 0.1475], ["Si", 0.5, 0.8333, 0.1475], ["Si", 0.5, 0.3333, 0.1475], ["Si", 0.6667, 0.6667, 0.1475], ["Si", 0.8333, 0.0, 0.1475], ["Si", 0.6667, 0.1667, 0.1475], ["Si", 0.8333, 0.5, 0.1475], ["Si", 0.0, 0.8333, 0.1475], ["Si", 0.0, 0.3333, 0.1475], ["C", 1.0, 0.5, 0.1597], ["C", 0.1667, 0.8333, 0.1597], ["C", 0.0, 0.0, 0.1597], ["C", 0.1667, 0.3333, 0.1597], ["C", 0.3333, 0.6667, 0.1597], ["C", 0.3333, 0.1667, 0.1597], ["C", 0.5, 0.5, 0.1597], ["C", 0.6667, 0.8333, 0.1597], ["C", 0.5, 1.0, 0.1597], ["C", 0.6667, 0.3333, 0.1597], ["C", 0.8333, 0.6667, 0.1597], ["C", 0.8333, 0.1667, 0.1597], ["Si", 1.0, 0.5, 0.1966], ["Si", 0.1667, 0.8333, 0.1966], ["Si", 0.0, 0.0, 0.1966], ["Si", 0.1667, 0.3333, 0.1966], ["Si", 0.3333, 0.6667, 0.1966], ["Si", 0.3333, 0.1667, 0.1966], ["Si", 0.5, 0.5, 0.1966], ["Si", 0.6667, 0.8333, 0.1966], ["Si", 0.5, 1.0, 0.1966], ["Si", 0.6667, 0.3333, 0.1966], ["Si", 0.8333, 0.6667, 0.1966], ["Si", 0.8333, 0.1667, 0.1966], ["C", 0.1667, 0.6667, 0.2089], ["C", 0.3333, 0.0, 0.2089], ["C", 0.1667, 0.1667, 0.2089], ["C", 0.3333, 0.5, 0.2089], ["C", 0.5, 0.8333, 0.2089], ["C", 0.5, 0.3333, 0.2089], ["C", 0.6667, 0.6667, 0.2089], ["C", 0.8333, 0.0, 0.2089], ["C", 0.6667, 0.1667, 0.2089], ["C", 0.8333, 0.5, 0.2089], ["C", 0.0, 0.8333, 0.2089], ["C", 0.0, 0.3333, 0.2089], ["H", 0.1667, 0.6667, 0.2298], ["H", 0.3333, 0.0, 0.2298], ["H", 0.1667, 0.1667, 0.2298], ["H", 0.3333, 0.5, 0.2298], ["H", 0.5, 0.8333, 0.2298], ["H", 0.5, 0.3333, 0.2298], ["H", 0.6667, 0.6667, 0.2298], ["H", 0.8333, 0.0, 0.2298], ["H", 0.6667, 0.1667, 0.2298], ["H", 0.8333, 0.5, 0.2298], ["H", 0.0, 0.8333, 0.2298], ["H", 0.0, 0.3333, 0.2298], ["O", 0.7573, 0.0936, 0.6101], ["O", 0.1993, 0.8243, 0.9672], ["O", 0.8282, 0.181, 0.9684], ["O", 0.8447, 0.3117, 0.9257], ["Nb", 0.1349, 0.5443, 0.5951], ["B", 0.7532, 0.9007, 0.6741], ["O", 0.0144, 0.0124, 0.9674], ["Nb", 0.9993, 0.9074, 0.635], ["Nb", 0.2602, 0.651, 0.6989], ["O", 0.5611, 0.2082, 0.7573], ["O", 0.7752, 0.271, 0.7975], ["Nb", 0.2705, 0.4067, 0.6498], ["O", 0.6307, 0.8605, 0.6562], ["O", 0.6217, 0.61, 0.7489], ["O", 0.178, 0.1845, 0.8682], ["O", 0.0065, 0.0275, 0.5665], ["O", 0.4467, 0.5625, 0.6542], ["O", 0.074, 0.5668, 0.7113], ["O", 0.3744, 0.3092, 0.7409], ["O", 0.6952, 0.321, 0.5688], ["Nb", 0.8144, 0.4997, 0.6394], ["O", 0.4951, 0.5118, 0.9693], ["O", 0.4776, 0.8936, 0.875], ["O", 0.5314, 0.7008, 0.6082], ["O", 0.4211, 0.6957, 0.7221], ["O", 0.4846, 0.083, 0.8204], ["O", 0.7189, 0.3036, 0.6269], ["O", 0.1584, 0.5131, 0.9208], ["O", 0.7289, 0.5035, 0.6731], ["O", 0.0175, 0.0863, 0.6135], ["O", 0.2496, 0.4637, 0.691], ["B", 0.2848, 0.7767, 0.9558], ["O", 0.2042, 0.0067, 0.609], ["O", 0.67, 0.5321, 0.6172], ["B", 0.5029, 0.3309, 0.9218], ["O", 0.9954, 0.4781, 0.5649], ["O", 0.0163, 0.4928, 0.9687], ["O", 0.2505, 0.5384, 0.6238], ["O", 0.151, 0.9446, 0.6608], ["O", 0.0503, 0.2969, 0.6583], ["Nb", 0.8203, 0.3027, 0.5953], ["O", 0.1822, 0.3171, 0.5668], ["O", 0.594, 0.4771, 0.925], ["O", 0.8112, 0.6632, 0.5672], ["O", 0.6365, 0.0183, 0.9215], ["O", 0.3155, 0.176, 0.9677], ["O", 0.7356, 0.4588, 0.7271], ["O", 0.5491, 0.2336, 0.9244], ["O", 0.3583, 0.278, 0.9148], ["O", 0.3356, 0.8173, 0.9303], ["O", 0.1727, 0.8403, 0.5653], ["O", 0.6563, 0.805, 0.9678], ["Nb", 0.4641, 0.7542, 0.6373], ["O", 0.9648, 0.736, 0.703], ["O", 0.321, 0.1599, 0.5672], ["Nb", 0.5725, 0.655, 0.7169], ["O", 0.8172, 0.8369, 0.6083], ["O", 0.0107, 0.335, 0.6029], ["Nb", 0.1558, 0.1433, 0.9439], ["O", 0.6027, 0.4112, 0.7868], ["Nb", 0.6611, 0.6442, 0.5919], ["Nb", 0.304, 0.9132, 0.5944], ["O", 0.5143, 0.5177, 0.5673], ["Nb", 0.6006, 0.2304, 0.7935], ["O", 0.2913, 0.3078, 0.6184], ["Nb", 0.1433, 0.9037, 0.6961], ["Nb", 0.4295, 0.0188, 0.8557], ["O", 0.1743, 0.7269, 0.6077], ["O", 0.7114, 0.7943, 0.6951], ["Nb", 0.8368, 0.0074, 0.591], ["O", 0.2741, 0.8488, 0.7049], ["O", 0.4872, 0.473, 0.7038], ["Nb", 0.872, 0.521, 0.6976], ["O", 0.9623, 0.5225, 0.6629], ["O", 0.6744, 0.3295, 0.9693], ["O", 0.5286, 0.0294, 0.9682], ["O", 0.6928, 0.8495, 0.5669], ["O", 0.4309, 0.895, 0.62], ["O", 0.0571, 0.2145, 0.9254], ["O", 0.7972, 0.0426, 0.6854], ["Nb", 0.9424, 0.2311, 0.6886], ["O", 0.8416, 0.3208, 0.6992], ["Nb", 0.0354, 0.3774, 0.9405], ["Nb", 0.5738, 0.398, 0.7497], ["O", 0.5717, 0.7249, 0.9182], ["Nb", 0.1941, 0.1847, 0.5909], ["Nb", 0.2607, 0.1183, 0.8874], ["O", 0.2948, 0.2659, 0.6722], ["Nb", 0.6752, 0.1927, 0.9453], ["O", 0.311, 0.7106, 0.6649], ["O", 0.1588, 0.3233, 0.968], ["O", 0.4736, 0.1802, 0.8738], ["O", 0.8351, 0.1591, 0.5655], ["O", 0.8799, 0.9152, 0.6598], ["O", 0.8012, 0.6594, 0.9666], ["Nb", 0.4973, 0.846, 0.9111], ["O", 0.2881, 0.6345, 0.5683], ["O", 0.9297, 0.5069, 0.6078], ["O", 0.2, 0.0809, 0.712], ["O", 0.0716, 0.2349, 0.7146], ["Nb", 0.2721, 0.2921, 0.7074], ["O", 0.1412, 0.0138, 0.9167], ["O", 0.4643, 0.9891, 0.5686], ["Nb", 0.6381, 0.6404, 0.9473], ["O", 0.2399, 0.9508, 0.8634], ["O", 0.3298, 0.6922, 0.9685], ["O", 0.937, 0.7179, 0.6336]]}, "definitions": "The barrier for holes is the channel's valence edge less the insulator's, and that for electrons is the insulator's conduction edge less the channel's. By our own rule, the glass's valence edge passes over one filled level for every 20 anions, which in oxides usually puts it 0.2 to 0.7 eV under the highest, and with nitrogen can put it further. Its conduction edge passes over up to as many empty levels that are spread over fewer than ten atoms.", "run_times": ["r²SCAN and HSE06 on the channel's crystal (8 atoms): 8 s on 16 vCPUs (Intel Xeon).", "melt, quench and vibrations of the glass with PET-MAD, 6 runs (102 atoms): 2,247 to 5,126 s each on 4 vCPUs (AMD EPYC).", "r²SCAN relaxation of the glass in the DFT code, 6 runs (102 atoms): 232 to 1,225 s each on 16 vCPUs (AMD EPYC, Intel Xeon).", "levels of the glass in the DFT code, once with HSE06 and twice with dielectric-dependent PBE0, 6 runs (102 atoms): 323 to 608 s each on 16 vCPUs (AMD EPYC, Intel Xeon).", "melt and quench of the insulator on the channel with PET-MAD, 10 runs (275 atoms): 744 to 1,250 s each on 16 vCPUs (AMD EPYC, Intel Xeon).", "r²SCAN relaxation of the stack in the DFT code, 10 runs (371 atoms): 296 to 880 s each on 16 vCPUs (Intel Xeon)."]}